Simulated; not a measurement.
{"formula": "Hf2Zr3Sb3", "space_group": "P6_3/mcm", "property": "magnetic ground state among collinear orders", "method": {"name": "r²SCAN", "program": "dft", "known_error": "On metals with no moment on V to Ni or in an f shell in our tests, it told rightly whether a magnet has a net moment or is an antiferromagnet in 4 of 7, gave moments to 7 of 18 that have no magnetic order, and made weak magnets' moments several times too large. Its competing phases and elements may have used any of our builds. Put on one zero, their energies agreed within 0.13 meV per atom in nine of ten, but about one magnetic run in fifty ended in another state."}, "notes": ["The moments are spins alone, and a site's is that within a sphere whose radius is about 0.4 of its atom's shortest bond.", "The values with spin–orbit coupling rest on a further run, with no atom moved and the spins started along c. All the others leave it out.", "The polarisation is averaged over about 0.1 eV."], "caution": "Some of these results are doubtful; see the notes after them.", "structure": {"cell": {"a": 8.465, "c": 5.731}, "sites": [["Hf", "4d", "1/3", "2/3", 0], ["Zr", "6g", 0.2555, 0, 0.25], ["Sb", "6g", 0.6125, 0, 0.25]], "relaxed_in": "r²SCAN", "starting_structure": "a calculated one from the Alexandria database"}, "values": {"magnetic_order": "ferromagnetic", "kind_of_order_is_decided_in_this_method": false, "net_moment_μB_per_formula_unit": 1.29, "magnetisation_T": 0.085, "site_moments_μB": {"Hf": 0.03, "Zr": 0.23}, "spin_polarisation_at_fermi_level_percent": 26, "with_spin_orbit": {"sizes_of_spin_moments_μB": {"Zr": 0.19}, "net_spin_moment_μB_per_formula_unit": 1.01}, "without_it_on_the_same_k_points": {"sizes_of_spin_moments_μB": {"Zr": 0.2}, "net_spin_moment_μB_per_formula_unit": 1.05}, "list_of_orders": [{"order": "parallel spins", "energy_meV_per_magnetic_atom": 0}, {"order": "spins opposed in 2/3 of the Zr–Zr pairs at 5.03 Å", "energy_meV_per_magnetic_atom": 1.8}, {"order": "no moments", "energy_meV_per_magnetic_atom": 8.2}]}, "ground_state": {"method": "r²SCAN", "program": "dft", "energy_above_hull_meV_per_atom": 41}, "notes_on_the_results": {"notes": ["By their coarse meshes of k-points, the list's energies can be several meV off.", "The magnetic order is undecided, since the lowest states are too close to rank with confidence. One of them has opposed spins and no net moment, and the values are for another. DFT often gives a metal weak moments that the real one lacks, so this one's may not be real.", "This is the lowest state found from 12 collinear starts. The list's distances and energies, per Zr, are from rougher runs with fewer k-points, on the structure relaxed from parallel spins. With the full k-points, and relaxed only where that promised a gain, the best other state lies 2.9 meV per Zr higher."]}}